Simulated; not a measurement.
{"formula": "SrGaOsO5", "space_group": "C2/c", "property": "orbital make-up of the electronic states", "method": {"name": "r²SCAN, with Löwdin's projections of the states", "program": "our DFT code", "known_error": "In our tests on 61 crystals, our DFT code and VASP agreed within 0.05 eV on a centre and 1 point on a share nine times in ten, but another choice of orbitals often changes a share by 10 to 60% of itself, and typically moves a centre by 0.1 eV, or by 0.3 for an early metal's d and 0.7 for a metal's p."}, "notes": ["Our DFT code projects the states on free atoms' orbitals, made orthogonal by Löwdin's method, and our own script averages over energy, so counts and shares are approximate.", "A shell's centre is the mean energy of the middle 80% of its filled states, over all its element's atoms, and its marks are the means around their 10% and 90% points. Its count includes its share of the bonds, so a formally empty shell has one too.", "What a shell has below the lowest energy that is counted, as in the 2s bands of N, O and F, is left out, so its count can be short.", "Energies are from the valence-band top, and states are counted down to −12 eV, or −17 for Ga 4s. A shell may have gaps between its marks, so its centre is a mean and needn't be a level. Weight in a distant band can pull a mark far out, and the centre too.", "The shares of the highest filled and the lowest empty state are means over any states that are degenerate with them. Those within 0.3 eV can differ, since a flatter band nearby can outweigh that state.", "The rest of the states lies in shells that aren't named, such as most elements' outer s, or in no orbital, as between the atoms. Most metals' empty p shells aren't projected on, so their neighbours' counts and shares take in part of that weight.", "The empty d shell of Sr is projected on for the shares, and not for the counts.", "The d shell of Sr is wide enough to take in part of the neighbours' states, so its weight in the filled states can be too high.", "These states are calculated without spin–orbit coupling, which would split Os 5d.", "The remaining notes are on the crystal's structure and ground state.", "With spin–orbit coupling a gap in r²SCAN is usually too narrow, so it needn't be nearer the real one than the gap without.", "The magnetic orders were compared without spin–orbit coupling, which is strong on Os, and can change which is lowest.", "r²SCAN can choose the wrong magnetic order, or give one to a crystal that really has none."], "caution": "The crystal's structure or ground state is in some doubt; see the notes after the results.", "structure": {"cell": {"a": 6.808, "b": 9.193, "c": 7.308, "beta": 113.89}, "sites": [["Sr", "4e", 0, 0.3337, 0.25], ["Ga", "4e", 0, 0.6909, 0.25], ["Os", "4a", 0, 0, 0], ["O", "4e", 0, 0.0562, 0.25], ["O", "8f", 0.0995, 0.1998, 0.5952], ["O", "8f", 0.199, 0.4372, 0.9218]], "relaxed_in": "r²SCAN", "starting_structure": "a calculated one from the Alexandria database"}, "values": {"filled_shells": {"Ga 4s": {"electrons_per_atom": 0.5, "centre_eV": -6.95, "lower_mark_eV": -8.0, "upper_mark_eV": -3.5}, "Ga 4p": {"electrons_per_atom": 0.8, "centre_eV": -4.65, "lower_mark_eV": -6.6, "upper_mark_eV": -2.1}, "Os 5d": {"electrons_per_atom": 5.2, "centre_eV": -4.29, "lower_mark_eV": -7.4, "upper_mark_eV": -0.2}, "O 2p": {"electrons_per_atom": 5.0, "centre_eV": -3.69, "lower_mark_eV": -6.7, "upper_mark_eV": -1.7}}, "shares_within_0.3_eV_of_the_valence_band_top_percent": {"Os 5d": 48, "O 2p": 46, "Sr 4d": 1, "Ga 4p": 1, "the rest": 3}, "shares_within_0.3_eV_of_the_conduction_band_bottom_percent": {"Os 5d": 66, "O 2p": 27, "Ga 4p": 1, "Sr 4d": 1, "Ga 4s": 1, "the rest": 3}, "shares_of_the_highest_filled_state_percent": {"Os 5d": 48, "O 2p": 46, "Sr 4d": 2, "Ga 4p": 1, "the rest": 2}, "shares_of_the_lowest_empty_state_percent": {"Os 5d": 67, "O 2p": 24, "Ga 4s": 4, "Sr 4d": 2, "Ga 4p": 1, "the rest": 3}}, "ground_state": {"method": "r²SCAN", "program": "our DFT code", "energy_above_hull_meV_per_atom": 0, "magnetic_order": "antiferromagnetic"}, "notes_on_the_results": {"notes": ["The remaining notes are on the crystal's structure and ground state.", "The ground state's band edges weren't searched for again with spin–orbit coupling, so its gap with that may be too wide.", "Without a U, the gap in r²SCAN of a compound with moments on an open d shell can be several times too narrow."]}, "run_times": {"this_property": ["Our DFT code, r²SCAN single point with density of states, 2 runs (32 atoms, 48 k-points, 486-point k-mesh for the density of states, spin-polarised): 3.0 to 3.5 min each on 16 vCPUs (Intel Xeon).", "Of these, the runs added for the analysis of the shells (methods run: r²SCAN) used 55 vCPU-minutes.", "Of these, the runs added for the analysis of the band edges (methods run: r²SCAN) used 48 vCPU-minutes.", "A calculation may also rest on runs that weren't added for it."]}}